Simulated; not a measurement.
{"formula": "Fe6NiPd5", "space_group": "Immm", "property": "relaxed structure and formation energy", "method": {"name": "r²SCAN", "program": "dft", "known_error": "On magnetic metals in our tests, it missed measured formation enthalpies by 0.08 eV per atom and volumes by 2% on average. Its competing phases and elements may have used any of our builds. Put on one zero, their energies agreed within 0.13 meV per atom in nine of ten, but about one magnetic run in fifty ended in another state."}, "notes": ["A learned potential took the relaxation's first steps, and DFT finished it. No distortion of lower symmetry was looked for, except any that an order of spins or orbitals brings, so the crystal may be unstable against one.", "The hull is built from a list of measured and predicted phases of these elements, in the same method. Most of those were relaxed by a learned potential and then loosely by DFT, which in a few left the potential's cell as it was.", "In our tests the cohesive energies of 22 transition metals missed by 0.4 eV per atom on average, and a compound carries its elements' errors in proportion.", "The states at the Fermi level are averaged over about 0.1 eV.", "A label such as Fe1 counts that element's sites, in the structure's order.", "The formation energy is relative to ferromagnetic bcc Fe, ferromagnetic fcc Ni and fcc Pd (ferromagnetic in r²SCAN, unlike the real metal; the moments lower that metal by about 10 meV per Pd atom).", "Our list of phases has no other structure of this formula, so none was compared.", "r²SCAN puts the magnetic metals Cr, Fe and Co too low in energy beside many of their compounds, so one that has been made can seem unstable, most of all where that element is among its competing phases. In our tests, the formation energies of CoSb, Co₂P, Zr₂Co, HfCo₂, FeGe, FeSi and Cr₃Si lay about 0.1 to 0.2 eV per atom above measured ones, but those of Pt's alloys with Cr or Fe (CrPt₃, FePt, FePt₃ and Fe₃Pt) lay about as far below.", "r²SCAN can give a metal moments that are too large, or that the real one lacks, and can choose the wrong order."], "values": {"formation_energy_eV_per_atom": -0.102, "energy_above_hull_meV_per_atom": 21, "cohesive_energy_eV_per_atom": 4.53, "band_gap_eV": 0.0, "states_at_fermi_level_per_eV_per_atom": 0.59, "unenhanced_sommerfeld_coefficient_mJ_per_K2_per_mol_of_atoms": 1.39, "density_g_per_cm3": 9.65, "volume_Å3_per_atom": 13.28, "magnetic_order": "ferromagnetic", "kind_of_order_is_decided_in_this_method": true, "net_moment_μB_per_formula_unit": 20.85, "dimensions_of_bonding": 3, "is_polar": false, "nearest_neighbours_Å": {"Fe–Pd": 2.59, "Fe–Ni": 2.61}, "neighbours": {"Fe1": "6 Pd (2 at 2.59, 2 at 2.68 and 2 at 2.69 Å), 2 Ni at 2.62 Å and 4 Fe at 2.64 Å [cuboctahedron]", "Fe2": "1 Ni at 2.61 Å, 7 Pd at 2.63 to 2.74 Å and 4 Fe (2 at 2.64 and 2 at 2.73 Å) [cuboctahedron]", "Ni": "8 Fe (4 at 2.61 and 4 at 2.62 Å) and 4 Pd at 2.63 Å [cuboctahedron]", "Pd1": "8 Fe (4 at 2.64 and 4 at 2.68 Å) and 4 Pd at 2.68 Å [cuboctahedron]", "Pd2": "8 Fe (2 at 2.59, 4 at 2.63 and 2 at 2.74 Å), 2 Ni at 2.63 Å and 2 Pd at 2.70 Å [cuboctahedron]", "Pd3": "8 Fe (2 at 2.66, 4 at 2.67 and 2 at 2.69 Å) and 4 Pd (2 at 2.68 and 2 at 2.70 Å) [cuboctahedron]"}, "shortest_distances_of_other_pairs_Å": {"Ni–Ni": 3.77}, "lowest_mixture_of_other_formulas": [{"formula": "FePd2", "space_group": "I4/mmm", "share_of_atoms": 0.625, "formation_energy_eV_per_atom": -0.161, "structure_is_from": "Alexandria"}, {"formula": "Fe8Ni", "space_group": "I4/mmm", "share_of_atoms": 0.268, "formation_energy_eV_per_atom": -0.044, "structure_is_from": "Alexandria"}, {"formula": "FeNi", "space_group": "P4/mmm", "share_of_atoms": 0.107, "formation_energy_eV_per_atom": -0.105, "structure_is_from": "the Materials Project"}], "energy_above_that_mixture_meV_per_atom": 21}, "structure": {"cell": {"a": 3.771, "b": 7.458, "c": 11.333}, "sites": [["Fe", "4g", 0, 0.2448, 0], ["Fe", "8l", 0, 0.2534, 0.3368], ["Ni", "2b", 0, 0.5, 0.5], ["Pd", "2c", 0.5, 0.5, 0], ["Pd", "4i", 0, 0, 0.1621], ["Pd", "4j", 0.5, 0, 0.3321]], "relaxed_in": "r²SCAN", "before_relaxation": {"source": "a calculated one from the Alexandria database", "space_group": "Immm", "cell": {"a": 3.793, "b": 7.537, "c": 11.349}, "sites": [["Fe", "4g", 0, 0.2455, 0], ["Fe", "8l", 0, 0.2531, 0.337], ["Ni", "2b", 0, 0.5, 0.5], ["Pd", "2c", 0.5, 0.5, 0], ["Pd", "4i", 0, 0, 0.1614], ["Pd", "4j", 0.5, 0, 0.3317]]}}, "run_times": {"relaxation_and_ground_state": ["The learned potential PET-OMat, first guess at the structure, which DFT may not use (12 atoms): 8 s on 4 vCPUs (Intel Xeon).", "r²SCAN single point, 2 runs (12 atoms): 14 s (72 k-points, spin-polarised) and 17 s (288 k-points, light settings) on 4 vCPUs (AMD EPYC).", "r²SCAN single point, 21 runs (spin-polarised): from 12 s (12 atoms, 288 k-points, light settings) to 1.9 min (48 atoms, 162 k-points) on 16 vCPUs (AMD EPYC), summing to 12 min.", "r²SCAN relaxation, 6 runs (spin-polarised): from 17 s (12 atoms, 288 k-points, 5 steps) to 95 s (24 atoms, 120 k-points, 8 steps) on 16 vCPUs (AMD EPYC), summing to 5.2 min.", "r²SCAN single point, with its SCF unconverged (24 atoms, 144 k-points, spin-polarised, light settings): 4.3 min on 16 vCPUs (AMD EPYC).", "r²SCAN single point (24 atoms, 144 k-points, spin-polarised, light settings): 4.2 min on 32 vCPUs (AMD EPYC).", "r²SCAN single point with band energies (12 atoms, 540 k-points, bands at 233 k-points, spin-polarised): 57 s on 16 vCPUs (AMD EPYC).", "Together these used 8.3 vCPU-hours."]}}